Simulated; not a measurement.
{"formula": "C8H12N2O8Zn", "space_group": "P2_1/c", "property": "spin–orbit splittings at the band edges", "method": {"name": "r²SCAN with spin–orbit coupling", "program": "dft", "known_error": "In our tests on 11 semiconductors with no atom heavier than tellurium, r²SCAN's split-off energies were typically 5% under the measured ones (in Carrier and Wei, arXiv:cond-mat/0403409), while its gaps are usually too narrow, and its spin splittings have had only one test against measurement (Sakano et al., arXiv:1205.3005)."}, "notes": ["The bands, and so the gap, were made self-consistent with spin–orbit coupling, with no atom moved.", "The crystal has an inversion, which with time reversal keeps every level twofold, so no band's spins are split.", "Coordinates of k are in the reciprocal axes of the conventional cell.", "The remaining notes are on the crystal's structure and ground state.", "The gap in r²SCAN+rVV10 is typically 20 to 30% too narrow, by our tests."], "structure": {"cell": {"a": 7.082, "b": 11.042, "c": 10.085, "beta": 134.88}, "sites": [["N", "4e", 0.3166, 0.003, 0.0114], ["H", "4e", 0.1271, 0.1451, 0.2611], ["H", "4e", 0.1448, 0.7095, 0.6802], ["H", "4e", 0.2636, 0.6073, 0.8275], ["H", "4e", 0.2869, 0.1872, 0.9604], ["H", "4e", 0.3781, 0.1289, 0.2952], ["H", "4e", 0.3807, 0.6818, 0.5615], ["Zn", "2a", 0, 0, 0], ["C", "4e", 0.0069, 0.072, 0.4377], ["C", "4e", 0.1309, 0.5482, 0.005], ["C", "4e", 0.3815, 0.1034, 0.977], ["C", "4e", 0.4351, 0.6004, 0.5349], ["O", "4e", 0.0145, 0.159, 0.362], ["O", "4e", 0.1843, 0.1413, 0.1957], ["O", "4e", 0.2265, 0.6282, 0.7161], ["O", "4e", 0.2882, 0.6066, 0.0109]], "relaxed_in": "r²SCAN+rVV10", "starting_structure": "a measured one from the Crystallography Open Database"}, "values": {"r²SCAN_gap_without_the_coupling_eV": 1.96, "r²SCAN_gap_with_the_coupling_eV": 1.96, "valence_top_at": "near k = (0.17, 0, −0.08)", "conduction_bottom_at": "near k = (0.13, 0.04, −0.46)", "valence_spin_splitting_meV": 0, "valence_spin_splitting_coefficient_α_eV_Å": 0, "conduction_spin_splitting_meV": 0, "conduction_spin_splitting_coefficient_α_eV_Å": 0}, "ground_state": {"method": "r²SCAN+rVV10", "program": "dft", "energy_above_hull_meV_per_atom": 201, "magnetic_order": "none"}, "notes_on_the_results": {"notes": ["Without the coupling, neither edge is a threefold level that lies clear of the other bands, so no split-off energy is given.", "The remaining notes are on the crystal's structure and ground state.", "Its volume ends 5% smaller than in the measured structure from which it began. The calculation leaves out thermal and zero-point expansion."]}, "run_times": {"this_property": ["r²SCAN single point, 2 runs (62 atoms): 9 s (16 k-points) and 20 s (72 k-points) on 16 vCPUs (AMD EPYC).", "r²SCAN single point with band energies, 2 runs (62 atoms, 16 k-points): 20 s (bands at 37 k-points) and 30 s (bands at 57 k-points) on 16 vCPUs (AMD EPYC).", "r²SCAN+SOC single point with band energies (62 atoms, 16 k-points, with a search for the band edges over many further k-points): 31 s on 16 vCPUs (AMD EPYC).", "Together these used 29 vCPU-minutes."]}}